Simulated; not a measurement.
{"formula": "CsMnMoCl6", "space_group": "P312", "property": "effective masses", "method": {"name": "r²SCAN+U+rVV10 without spin–orbit coupling or phonons, as the bare bands' conductivity masses, averaged over each edge's carriers at 300 K", "program": "The DFT code and BoltzTraP2 26.3.1"}, "notes": ["A carrier's mass is the harmonic mean over directions.", "The distance to the next band is the least at one k-point, among the states within 0.1 eV of the edge.", "A density-of-states mass is that of one band with both spins which would hold as many carriers.", "The moments are held in their order, which a real crystal may have lost at 300 K. Another order, even of nearly the same energy, can halve or double a heavy mass.", "These masses can depend strongly on the U, and with the same U two codes differed by a quarter in one of our tests. Real carriers in such a crystal may hop as small polarons, which are left out.", "Coordinates of k are in the reciprocal axes of the conventional cell.", "The remaining notes are on the crystal's structure and ground state.", "r²SCAN+U+rVV10 can choose the wrong magnetic order, or give one to a crystal that really has none."], "caution": "Some of these results are doubtful; see the notes after them.", "structure": {"cell": {"a": 6.462, "c": 7.814}, "sites": [["Cs", "1a", 0, 0, 0], ["Mn", "1d", "1/3", "2/3", 0.5], ["Mo", "1f", "2/3", "1/3", 0.5], ["Cl", "6l", 0.3671, 0.0077, 0.6821]], "relaxed_in": "r²SCAN+U+rVV10 (U = 1.7 eV on Mn and 2.7 eV on Mo)", "starting_structure": "a calculated one from the Alexandria database"}, "values": {"electron_mass_mₑ": 9.2, "electron_masses_by_direction_mₑ": {"in the ab plane": 10, "along c": 7.6}, "electron_density_of_states_mass_mₑ": 8.6, "effective_density_of_conduction_states_at_300_K_per_cm3": 6.4e+20, "conduction_bottom_at": "near k = (0.67, −0.33, 0.25)", "distance_to_the_next_conduction_band_of_its_spin_eV": 0.01, "distance_to_the_conduction_bottom_of_the_other_spin_eV": 0.28, "hole_mass_mₑ": 13, "hole_masses_by_direction_mₑ": {"in the ab plane": 11, "along c": 19}, "hole_density_of_states_mass_mₑ": 8.1, "effective_density_of_valence_states_at_300_K_per_cm3": 5.8e+20, "valence_top_at": "K", "distance_to_the_next_valence_band_of_its_spin_eV": 0.0, "distance_to_the_valence_top_of_the_other_spin_eV": 1.24}, "ground_state": {"method": "r²SCAN+U+rVV10", "program": "dft", "energy_above_hull_meV_per_atom": 30, "magnetic_order": "ferromagnetic", "kind_of_order_is_decided_in_this_method": false}, "notes_on_the_results": {"notes": ["HSE06 puts the conduction bottom near k = (0.33, 0.33, 0.33), so the electrons' masses may differ from these.", "HSE06 puts the valence top at M, so the holes' masses may differ from these.", "The remaining notes are on the crystal's structure and ground state.", "The magnetic order is undecided, since the lowest states are too close to rank with confidence.", "The gap depends on the order: in r²SCAN+U+rVV10 and on the same k-points, another state, with opposed spins and no net moment, has a gap that is 0.05 eV wider.", "The gap in r²SCAN+U+rVV10 may be too narrow, but a U on Mo or W can also open a gap in a crystal that is really a metal."], "on_the_method": {"known_error": "We have no test on magnets or on bands as narrow as its electrons' and holes', whose masses depend strongly on the functional and the U, and whose real carriers often hop as small polarons."}}, "run_times": {"this_property": ["r²SCAN+U+rVV10 single point with band energies, 6 runs (9 atoms, 192 k-points, spin-polarised): from 13 s (bands at 1 k-point) to 73 s (bands at 320 k-points) on 16 vCPUs, summing to 3.8 min.", "BoltzTraP2, band interpolation and Boltzmann transport (9 atoms, 9 bands, 219 irreducible k-points): 5 s on 4 vCPUs (AMD EPYC).", "Together these used 61 vCPU-minutes."]}}